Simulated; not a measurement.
{"formula": "Eu2SiO3Cl2", "space_group": "I4/m", "property": "band gap and magnetic moments under pressure", "method": {"name": "r²SCAN, from cells of slightly less and more volume with the shape and atoms relaxed, at 0 K", "program": "dft", "known_error": "In our tests of r²SCAN on nine mostly stiff crystals without moments, the gap's dE/d ln V was on average 1.0 eV from the measured one and its dE/dP 7 meV per GPa, though a soft crystal's error per GPa can be many times that, and those tests say nothing of a magnet's slopes."}, "notes": ["The remaining notes are on the crystal's structure and ground state.", "r²SCAN can make the volume of a compound of divalent Eu 5% too small.", "r²SCAN puts europium's filled 4f states too high, so the real gap may be much wider than r²SCAN's.", "r²SCAN can choose the wrong magnetic order, or give one to a crystal that really has none."], "caution": "Some of these results are doubtful; see the notes after them.", "structure": {"cell": {"a": 11.147, "c": 9.49}, "sites": [["Eu", "16i", 0.082, 0.2503, 0.2274], ["Si", "8h", 0.3171, 0.4042, 0], ["O", "8h", 0.3357, 0.5512, 0], ["O", "16i", 0.1282, 0.7542, 0.353], ["Cl", "4d", 0, 0.5, 0.25], ["Cl", "4e", 0, 0, 0.204], ["Cl", "8h", 0.1012, 0.7491, 0]], "relaxed_in": "r²SCAN", "starting_structure": "a measured one from the Crystallography Open Database"}, "values": {"gap_slope_with_pressure_meV_per_GPa": -13.5, "gap_slope_with_log_volume_eV": 0.85, "least_direct_gap_slope_with_log_volume_eV": 0.84, "log_moment_slope_with_log_volume": 0.01, "hydrostatic_bulk_modulus_GPa": 62.9}, "ground_state": {"method": "r²SCAN", "program": "dft", "energy_above_hull_meV_per_atom": 0, "band_gap_eV": 0.98, "magnetic_order": "ferromagnetic"}, "notes_on_the_results": {"notes": ["With 2% less and more volume (steps of 0.02 in ln V), and the shape and atoms relaxed, in the same magnetic order, the pressure changes by +1.32 and −1.20 GPa, which is a bulk modulus of 62.9 GPa. Each 1% of volume changes a by 0.26% and c by 0.48%.", "The r²SCAN gap changes by −18 meV when squeezed and by +16 meV when stretched, so dE/d ln V is 0.85 eV and dE/dP is −13.5 meV per GPa.", "The gap stays direct, so the least direct gap has nearly the same slope.", "The integral of the spin density's size, which is 1.77 μB per atom, changes by −0.01% when squeezed and by +0.01% when stretched, so d ln m/d ln V is 0.01. The net moment doesn't change.", "A slope of under 1 eV in the volume is within the method's error, so even its sign is unsure."]}, "run_times": {"this_property": ["r²SCAN relaxation in a fixed cell, 5 runs (32 atoms, 4×4×4 k-mesh, spin-polarised): from 29 s (1 step) to 83 s (5 steps) on 16 vCPUs (AMD EPYC), summing to 4.5 min.", "r²SCAN single point with band energies, 3 runs (32 atoms, 4×4×4 k-mesh, spin-polarised): from 27 s to 28 s (both of those: bands at 9 k-points) on 16 vCPUs (AMD EPYC), summing to 83 s.", "Together these used 94 vCPU-minutes."]}}